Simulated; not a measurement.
{"material": "amorphous Al₂SiO₅", "defect": "interstitial Cu", "method": "These results are calculated by density functional theory, in the hybrid HSE06 unless a key names another functional. The film is modelled by 6 periodic cells, with no surface, which were chosen from 8 for a low energy, a wide gap and few dangling bonds. First the learned potential PET-MAD-S 1.6 quenched them from the melt at about 70 K/ps, with springs to keep hot anions from pairing. r²SCAN then aged each by keeping whichever of over 100 local disturbances lowered it, and r²SCAN+rVV10 relaxed it to zero stress. Plain r²SCAN then relaxed its atoms once more. Each site is a random hollow of a cell. The film only relaxes about the defect, and isn't melted or annealed with it, so an impurity that was there during growth may be bonded otherwise. The search can move the defect by a bond or more, and to another place at each charge. Our plane-wave PAW DFT code relaxed each charge at fixed volume and spin, first in r²SCAN (500 eV) from distorted starts and from the neighbouring charges' structures, and then in HSE06 (450 eV) from the best of those, at the k-point (¼, ¼, ¼), with Γ too for the band edges. Spin–orbit coupling and zero-point motion are left out. Charged cells have Kumagai and Oba's correction, and vertical levels that of Gake et al., both in our own code, with the film's dielectric constants from perturbation theory in r²SCAN, at Γ in one to three of its cells.", "known_error": "In our tests, mostly on vacancies, H and main-group guests in oxides and nitrides, a site's thermodynamic level in HSE06 moved by 0.05 eV in VASP at the same structures (root mean square), by 0.2 in a cell four times as large, and by 0.2 with 60% more starts, which moved a mean of six sites by 0.1. Most hardly moved, and a few by 1 eV or more. Those starts moved HSE06's vertical levels by 0.4 eV, and formation energies in both HSE06 and r²SCAN by 0.2, apart from two sites in Si₃N₄. Where we compared them, HSE06's gaps of such cells lay from about 1.5 eV under measured ones (SiO₂ and AlN) to about 1 over (Nb₂O₅), so whether a level near an edge is in a real film's gap isn't settled.", "check_against_measurements": "In HSE06, eleven vertical levels in amorphous oxides were 0.9 eV from measured absorption, photoemission and detrapping energies (root mean square), which misses our bar of 0.6, though an absorption also has the attraction that these leave out. The error in a change was 1.2 eV, against 2.1 for predicting none. HSE06's thermodynamic levels in two silicate glasses failed against redox potentials in melts: under 80% of pairs were in order, and changes were worse than predicting none. A melt compensates each charge and these cells don't, and the errors follow the defect's charge, by about 1 eV for each unit.", "warnings": ["Some of these results are doubtful; see the notes after them."], "definitions": "A level is the Fermi level at which two relaxed charges are equal in energy, whatever barrier lies between them. A vertical level keeps the atoms of its first charge, and has no attraction between electron and hole. Each method's edges are its own highest filled and lowest empty levels of the same cell with nothing added. They can be tail states, and they and the film's own traps can lie on the miscoordinated atoms that a fast quench leaves. U is the level at which a charge gains an electron less that at which it loses one. It is given only at sites where every carrier is on or beside the defect, and the spin on the Cu changes in both steps with no bond between anions made or broken, so its mean needn't be the difference of the mean levels. A carrier counts as spread if under about half of it lies in a sphere of 15 atoms' volume. So small a cell can't hold a shallow, hydrogen-like state. A state with no unpaired electron is spin-restricted. Each method has its own state of each charge, which is the lowest that it found, except that one with a spread carrier has to be 0.7 eV lower to count, and one with a carrier trapped elsewhere 0.5 eV. Charges that weren't tried can be lower, as the film itself can trap further carriers. A bond is any contact within 0.45 Å of the covalent radii's sum that no third atom bridges at over 80°. Formation energies have the Fermi level at the method's own valence edge, and exchange atoms with fcc Cu. They leave out what the glass itself gained, where undoing the defect shows a gain. If the Cu held all the change, its formal valence would be the charge.", "charges_tried": ["+2", "+1", "0", "−1"], "charges_left_out_as_too_large_for_the_cell": ["+3"], "sites": 6, "levels": [{"charges": "+2/+1", "above_valence_edge_in_hse06_ev": {"mean": 1.4, "standard_deviation": 0.32, "sites": 6}, "below_conduction_edge_in_hse06_ev": {"mean": 4.34, "standard_deviation": 0.29, "sites": 6}, "above_valence_edge_by_site_in_hse06_ev": [1.42, 1.4, 1.31, 1.82, 1.6, 0.85], "above_valence_edge_in_r2scan_ev": {"mean": 0.54, "standard_deviation": 0.32, "sites": 6}}, {"charges": "+1/0", "above_valence_edge_in_hse06_ev": {"mean": 4.66, "standard_deviation": 0.33, "sites": 6}, "below_conduction_edge_in_hse06_ev": {"mean": 1.08, "standard_deviation": 0.41, "sites": 6}, "above_valence_edge_by_site_in_hse06_ev": [4.79, 4.57, 4.1, 4.96, 4.55, 4.97], "above_valence_edge_in_r2scan_ev": {"mean": 3.72, "standard_deviation": 0.29, "sites": 6}}, {"charges": "0/−1", "above_valence_edge_in_hse06_ev": {"mean": 3.76, "standard_deviation": 0.6, "sites": 6}, "below_conduction_edge_in_hse06_ev": {"mean": 1.98, "standard_deviation": 0.57, "sites": 6}, "above_valence_edge_by_site_in_hse06_ev": [4.08, 4.26, 3.5, 3.95, 4.11, 2.65], "above_valence_edge_in_r2scan_ev": {"mean": 2.79, "standard_deviation": 0.65, "sites": 6}}, {"charges": "+1/−1", "above_valence_edge_in_hse06_ev": {"mean": 4.21, "standard_deviation": 0.31, "sites": 6}, "below_conduction_edge_in_hse06_ev": {"mean": 1.53, "standard_deviation": 0.33, "sites": 6}, "above_valence_edge_by_site_in_hse06_ev": [4.44, 4.41, 3.8, 4.46, 4.33, 3.81], "above_valence_edge_in_r2scan_ev": {"mean": 3.25, "standard_deviation": 0.34, "sites": 6}}], "vertical_levels": [{"from_charge": "+2", "to_charge": "+1", "above_valence_edge_in_hse06_ev": {"mean": 3.0, "standard_deviation": 0.4, "sites": 6}, "below_conduction_edge_in_hse06_ev": {"mean": 2.74, "standard_deviation": 0.34, "sites": 6}, "above_valence_edge_by_site_in_hse06_ev": [2.87, 3.42, 3.13, 3.27, 3.04, 2.28]}, {"from_charge": "+1", "to_charge": "+2", "above_valence_edge_in_hse06_ev": {"mean": -0.43, "standard_deviation": 0.36, "sites": 6}, "below_conduction_edge_in_hse06_ev": {"mean": 6.17, "standard_deviation": 0.4, "sites": 6}, "above_valence_edge_by_site_in_hse06_ev": [-0.05, -0.88, -0.67, -0.46, 0.06, -0.56], "notes_on_hse06": ["At 5 of the 6 sites it lies within the valence band."]}, {"from_charge": "+1", "to_charge": "0", "above_valence_edge_in_hse06_ev": {"mean": 5.99, "sites": 1}, "below_conduction_edge_in_hse06_ev": {"mean": -0.09, "sites": 1}, "above_valence_edge_by_site_in_hse06_ev": [null, null, 5.99, null, null, null], "notes_on_hse06": ["At 5 of the 6 sites there is no value, as a carrier lay away from the defect, the orbital nearest the gap wasn't the defect's, the changed state wasn't found on it, or a calculation failed. The mean leaves such sites out.", "At 1 of the 6 sites it lies within the conduction band."]}, {"from_charge": "0", "to_charge": "+1", "above_valence_edge_in_hse06_ev": {"mean": 2.4, "standard_deviation": 0.52, "sites": 6}, "below_conduction_edge_in_hse06_ev": {"mean": 3.34, "standard_deviation": 0.62, "sites": 6}, "above_valence_edge_by_site_in_hse06_ev": [2.43, 2.42, 1.7, 2.26, 2.28, 3.3]}, {"from_charge": "0", "to_charge": "−1", "above_valence_edge_in_hse06_ev": {"mean": 5.69, "standard_deviation": 0.11, "sites": 5}, "below_conduction_edge_in_hse06_ev": {"mean": 0.08, "standard_deviation": 0.12, "sites": 5}, "above_valence_edge_by_site_in_hse06_ev": [5.75, 5.8, 5.65, 5.72, 5.51, null], "notes_on_hse06": ["At 1 of the 6 sites it lies within the conduction band.", "At 1 of the 6 sites there is no value, as a carrier lay away from the defect, the orbital nearest the gap wasn't the defect's, the changed state wasn't found on it, or a calculation failed. The mean leaves such sites out."]}, {"from_charge": "−1", "to_charge": "0", "above_valence_edge_in_hse06_ev": {"mean": 1.66, "standard_deviation": 0.76, "sites": 6}, "below_conduction_edge_in_hse06_ev": {"mean": 4.08, "standard_deviation": 0.79, "sites": 6}, "above_valence_edge_by_site_in_hse06_ev": [1.31, 2.59, 0.72, 1.94, 2.36, 1.03]}], "u_by_charge_in_hse06_ev": {"+1": {"mean": 3.26, "standard_deviation": 0.47, "sites": 6}, "0": {"mean": -0.9, "standard_deviation": 0.74, "sites": 6}}, "states_in_hse06": [{"charge": "+2", "sites_by_where_its_carriers_lie": {"on or beside the defect": 6}, "sites_where_it_is_the_lowest_of_the_charges_tried_somewhere_in_the_gap": 6, "sites_by_unpaired_electrons": {"1": 6}, "sites_by_element_with_most_spin": {"Cu": 6}, "spin_on_the_added_Cu_where_the_state_has_unpaired_electrons": {"mean": 0.76, "standard_deviation": 0.02, "sites": 6}, "bonds_of_the_added_Cu": {"O": {"mean_number": 3.8, "mean_length_angstrom": 1.99}}, "formation_energy_in_r2scan_ev": {"mean": -1.37, "standard_deviation": 0.3, "sites": 6}}, {"charge": "+1", "sites_by_where_its_carriers_lie": {"on or beside the defect": 6}, "sites_where_it_is_the_lowest_of_the_charges_tried_somewhere_in_the_gap": 6, "sites_by_unpaired_electrons": {"0": 6}, "bonds_of_the_added_Cu": {"O": {"mean_number": 2.3, "mean_length_angstrom": 1.99}, "Al": {"mean_number": 0.3, "mean_length_angstrom": 2.87}}, "formation_energy_in_r2scan_ev": {"mean": -0.82, "standard_deviation": 0.18, "sites": 6}}, {"charge": "0", "sites_by_where_its_carriers_lie": {"on or beside the defect": 6}, "sites_where_it_is_the_lowest_of_the_charges_tried_somewhere_in_the_gap": 0, "sites_by_unpaired_electrons": {"1": 6}, "sites_by_element_with_most_spin": {"Cu": 6}, "spin_on_the_added_Cu_where_the_state_has_unpaired_electrons": {"mean": 0.44, "standard_deviation": 0.06, "sites": 6}, "bonds_of_the_added_Cu": {"O": {"mean_number": 1.7, "mean_length_angstrom": 2.12}, "Al": {"mean_number": 1.0, "mean_length_angstrom": 2.66}, "Si": {"mean_number": 0.2, "mean_length_angstrom": 2.88}}, "formation_energy_in_r2scan_ev": {"mean": 2.9, "standard_deviation": 0.33, "sites": 6}}, {"charge": "−1", "sites_by_where_its_carriers_lie": {"on or beside the defect": 6}, "sites_where_it_is_the_lowest_of_the_charges_tried_somewhere_in_the_gap": 6, "sites_by_unpaired_electrons": {"0": 6}, "bonds_of_the_added_Cu": {"O": {"mean_number": 1.5, "mean_length_angstrom": 2.09}, "Al": {"mean_number": 1.3, "mean_length_angstrom": 2.52}, "Si": {"mean_number": 0.7, "mean_length_angstrom": 2.22}}, "formation_energy_in_r2scan_ev": {"mean": 5.68, "standard_deviation": 0.74, "sites": 6}}], "film": {"cells": 6, "atoms_in_a_cell": {"Al": 28, "O": 70, "Si": 14}, "atoms_of_all_its_cells_by_number_of_bonds_in_r2scan": {"Al": {"4": 94, "5": 68, "6": 6}, "O": {"2": 172, "3": 244, "4": 4}, "Si": {"4": 80, "5": 4}}, "density_in_r2scan_rvv10_g_per_cm3": 2.79, "static_dielectric_constant_in_r2scan": 6.5, "electronic_dielectric_constant_in_r2scan": 2.54, "gap_in_hse06_ev": 5.74, "gap_in_r2scan_ev": 4.6, "cells_found_to_trap_one_hole_stably_with_nothing_added_in_hse06": "6 of 6", "level_of_that_hole_above_valence_edge_in_hse06_ev": {"mean": 0.53, "standard_deviation": 0.25, "sites": 6}, "cells_found_to_trap_one_electron_stably_with_nothing_added_in_hse06": "3 of 6"}, "notes_on_the_results": {"warnings": ["HSE06 often shares a hole between two O in silica, as at five of our six sites of Al there, where spin resonance finds it on one."]}, "run_times": ["a batch of r²SCAN relaxations in our DFT code, 152 runs (112 to 113 atoms): 14 to 804 s each on 16 vCPUs (AMD EPYC, Intel Xeon).", "a batch of r²SCAN single points in our DFT code, 6 runs (112 atoms): 9 to 12 s each on 16 vCPUs (AMD EPYC).", "a batch of HSE06 relaxations in our DFT code, 40 runs (112 to 113 atoms): 47 to 541 s each on 16 vCPUs (AMD EPYC).", "a batch of HSE06 single points in our DFT code, 12 runs (112 to 113 atoms): 20 to 3,558 s each on 16 vCPUs (AMD EPYC)."]}